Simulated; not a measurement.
{"formula": "As2O2Cl6", "space_group": "P2_1/c", "property": "band gap", "method": {"name": "HSE06, without phonons or spin–orbit coupling, but for the values that name the coupling", "program": "dft", "known_error": "In our tests on crystals of molecules or rare-gas atoms, HSE06's gap was 2 to 4.6 eV narrower than our G₀W₀'s and 3.8 narrower than one measured band gap, though 0.3 above one edge of absorption."}, "notes": ["Coordinates of k are in the reciprocal axes of the conventional cell."], "caution": "The crystal's structure or ground state is in some doubt; see the notes after the results.", "structure": {"cell": {"a": 8.041, "b": 6.065, "c": 10.181, "beta": 112.21}, "sites": [["As", "4e", 0.1602, 0.0597, 0.4884], ["O", "4e", 0.0211, 0.6925, 0.9938], ["Cl", "4e", 0.1552, 0.5407, 0.7866], ["Cl", "4e", 0.2963, 0.1242, 0.9901], ["Cl", "4e", 0.3819, 0.5724, 0.1625]], "relaxed_in": "r²SCAN+rVV10", "starting_structure": "a calculated one from the Materials Project"}, "values": {"band_gap_eV": 4.08, "gap_type": "indirect", "valence_top_at": "zone-boundary point k = (0, 0.5, 0)", "conduction_bottom_at": "Γ", "least_direct_gap_eV": 4.13, "least_direct_gap_at": "Γ", "band_gap_with_spin_orbit_eV": 4.07}, "ground_state": {"method": "r²SCAN+rVV10", "program": "dft", "energy_above_hull_meV_per_atom": 0, "band_gap_eV": 3.04, "magnetic_order": "none"}, "notes_on_the_results": {"notes": ["The gap with spin–orbit coupling is HSE06's, less the 0.01 eV that the coupling takes from the gap in r²SCAN on this structure.", "The remaining notes are on the crystal's structure and ground state.", "Learned potentials relaxed some other structures of this formula and put them higher, and DFT didn't calculate them, so one may still be lower."]}, "run_times": {"this_property": ["HSE06 single point with band energies (20 atoms, 12 k-points, bands at 8 k-points): 23 s on 16 vCPUs (AMD EPYC).", "r²SCAN single point (20 atoms, 24 k-points): 13 s on 4 vCPUs (AMD EPYC).", "r²SCAN single point (20 atoms, 100 k-points): 10 s on 16 vCPUs (AMD EPYC).", "r²SCAN single point with band energies, 2 runs (20 atoms, 24 k-points): 7 s (bands at 27 k-points) and 16 s (bands at 62 k-points) on 16 vCPUs (AMD EPYC).", "r²SCAN+SOC single point with band energies (20 atoms, 24 k-points, with a search for the band edges over many further k-points): 19 s on 16 vCPUs (AMD EPYC).", "Together these used 21 vCPU-minutes.", "Of these, the runs added for a study of the band edges with spin–orbit coupling (methods run: r²SCAN, r²SCAN+SOC) used 15 vCPU-minutes.", "A calculation may also rest on runs that weren't added for it."]}}